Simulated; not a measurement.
{"formula": "Ba5Ni", "space_group": "Cm", "property": "orbital make-up of the electronic states", "method": {"name": "r²SCAN, with Löwdin's projections of the states", "program": "our DFT code", "known_error": "In our tests on 61 crystals, our DFT code and VASP agreed within 0.05 eV on a centre and 1 point on a share nine times in ten, but another choice of orbitals often changes a share by 10 to 60% of itself, and typically moves a centre by 0.1 eV, or by 0.3 for an early metal's d and 0.7 for a metal's p."}, "notes": ["Our DFT code projects the states on free atoms' orbitals, made orthogonal by Löwdin's method, and our own script averages over energy, so counts and shares are approximate.", "A shell's centre is the mean energy of the middle 80% of its filled states, over all its element's atoms, and its marks are the means around their 10% and 90% points. Its count includes its share of the bonds, so a formally empty shell has one too.", "Energies are from the Fermi level, and states are counted down to −12 eV, or −17 for Ba 5p. A shell may have gaps between its marks, so its centre is a mean and needn't be a level. Weight in a distant band can pull a mark far out, and the centre too.", "Densities of states are of both spins, and are converged to about 5%, except beside narrow peaks and in dips. Those at the Fermi level are averaged over about 0.1 eV, so beside a steep edge they take in its tail.", "The rest of the states lies in shells that aren't named, such as most elements' outer s, or in no orbital, as between the atoms. Most metals' empty p shells aren't projected on, so their neighbours' counts and shares take in part of that weight.", "The empty d shell of Ba is projected on for the shares, and not for the counts.", "The d shell of Ba is wide enough to take in part of the neighbours' states, so its weight at the Fermi level can be too high.", "These states are calculated without spin–orbit coupling, which would split Ba 5p.", "The remaining notes are on the crystal's structure and ground state.", "r²SCAN can give a metal moments that are too large, or that the real one lacks, and can choose the wrong order."], "structure": {"cell": {"a": 14.93, "b": 4.188, "c": 10.494, "beta": 104.07}, "sites": [["Ba", "2a", 0, 0, 0], ["Ba", "2a", 0.0984, 0, 0.4115], ["Ba", "2a", 0.2955, 0, 0.2195], ["Ba", "2a", 0.3948, 0, 0.6018], ["Ba", "2a", 0.7059, 0, 0.7853], ["Ni", "2a", 0.753, 0, 0.4794]], "relaxed_in": "r²SCAN", "starting_structure": "a calculated one from the Alexandria database"}, "values": {"filled_shells": {"Ba 5p": {"electrons_per_atom": 6.0, "centre_eV": -14.53, "lower_mark_eV": -14.9, "upper_mark_eV": -14.1}, "Ni 3d": {"electrons_per_atom": 9.2, "centre_eV": -1.26, "lower_mark_eV": -1.5, "upper_mark_eV": -1.0}}, "states_at_the_fermi_level_per_eV_per_atom": 0.36, "mean_states_per_eV_per_atom_in_ranges_from_the_fermi_level": {"−1.5 to 0 eV": 1.81, "−0.3 to 0 eV": 0.87, "0 to 0.3 eV": 0.84, "0 to 1.5 eV": 1.59}, "shares_at_the_fermi_level_percent": {"Ba 5d": 79, "Ni 3d": 4, "the rest": 17}, "states_at_the_fermi_level_per_eV_per_atom_of_its_element": {"Ba 5d": 0.33, "Ni 3d": 0.093}}, "ground_state": {"method": "r²SCAN", "program": "our DFT code", "energy_above_hull_meV_per_atom": 86, "magnetic_order": "ferrimagnetic"}, "notes_on_the_results": {"notes": ["Within 1.5 eV of the Fermi level the density of states, per eV and atom and averaged over about 0.1 eV, is highest (4.61) at −1.25 eV. It stays above half of that from −1.43 to −1.07 eV. Within 1.5 eV of the Fermi level it is lowest (0.35) at +0.05 eV."]}, "run_times": {"this_property": ["Our DFT code, r²SCAN single point with density of states, 4 runs (6 atoms, 324 k-points, 1,792-point k-mesh for the density of states, spin-polarised): 7.6 to 10 min each on 16 vCPUs (AMD EPYC), summing to 36 min.", "Of these, the runs added for the analysis of the shells (methods run: r²SCAN) used 5.1 vCPU-hours.", "Of these, the runs added for the analysis of the Fermi level (methods run: r²SCAN) used 4.7 vCPU-hours.", "A calculation may also rest on runs that weren't added for it."]}}